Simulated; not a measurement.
{"formula": "KLiFeBr4", "space_group": "I-4", "property": "relaxed structure and formation energy", "method": {"name": "r²SCAN+U+rVV10 (U = 2.5 eV on Fe)", "program": "dft", "known_error": "On oxides and halides with a U in our tests, it missed measured formation enthalpies by 0.03 eV per atom and volumes by 2% on average. Its competing phases and elements may have used any of our builds. Put on one zero, their energies agreed within 0.13 meV per atom in nine of ten, but about one magnetic run in fifty ended in another state."}, "notes": ["A learned potential took the relaxation's first steps, and DFT finished it. No distortion of lower symmetry was looked for, except any that an order of spins or orbitals brings, so the crystal may be unstable against one.", "The hull is built from a list of measured and predicted phases of these elements, in the same method. Most of those were relaxed by a learned potential and then loosely by DFT, which in a few left the potential's cell as it was.", "The energies of the metals with a U, and of O₂, F₂ and Cl₂, each have a shift that is fitted to measured formation enthalpies.", "The formation energy is relative to bcc K, bcc Li, Fe's fitted energy and solid Br₂.", "Our list of phases has no other structure of this formula, so none was compared.", "Its gap is called direct or indirect in the zone of the magnetic cell, which is twice as large as the crystal's primitive cell and folds its bands.", "In our tests on five chlorides and bromides, the gap in r²SCAN with a U was up to 1.5 eV too narrow.", "r²SCAN+U+rVV10 can choose the wrong magnetic order, or give one to a crystal that really has none."], "caution": "Some of these results are doubtful; see the notes after them.", "values": {"formation_energy_eV_per_atom": -1.342, "energy_above_hull_meV_per_atom": 97, "band_gap_eV": 2.83, "gap_is_direct": false, "least_direct_gap_eV": 2.86, "density_g_per_cm3": 3.14, "volume_Å3_per_atom": 31.85, "magnetic_order": "antiferromagnetic", "kind_of_order_is_decided_in_this_method": false, "net_moment_μB_per_formula_unit": 0.0, "dimensions_of_bonding": 3, "is_polar": false, "nearest_neighbours_Å": {"Fe–Br": 2.48, "Li–Br": 2.49, "K–Br": 3.21}, "neighbours": {"K": "8 Br (4 at 3.21 and 4 at 3.75 Å) [distorted KBr₈ triangular dodecahedron]", "Li": "4 Br at 2.49 Å [LiBr₄ tetrahedron, angles 104 to 121°]", "Fe": "4 Br at 2.48 Å [FeBr₄, with angles of 98 and 137°]", "Br": "1 Fe at 2.48 Å, 1 Li at 2.49 Å and 2 K at 3.21 and 3.75 Å"}, "lowest_mixture_of_other_formulas": [{"formula": "KFeBr3", "space_group": "Pnma", "share_of_atoms": 0.714, "formation_energy_eV_per_atom": -1.32, "structure_is_from": "the Materials Project"}, {"formula": "LiBr", "space_group": "Fm-3m", "share_of_atoms": 0.286, "formation_energy_eV_per_atom": -1.736, "structure_is_from": "the Materials Project"}], "energy_above_that_mixture_meV_per_atom": 97}, "structure": {"cell": {"a": 7.205, "c": 8.589}, "sites": [["K", "2a", 0, 0, 0], ["Li", "2b", 0, 0, 0.5], ["Fe", "2c", 0, 0.5, 0.25], ["Br", "8g", 0.1839, 0.2377, 0.3564]], "relaxed_in": "r²SCAN+U+rVV10 (U = 2.5 eV on Fe)", "before_relaxation": {"source": "a calculated one from the Alexandria database", "space_group": "I-4", "cell": {"a": 7.213, "c": 9.625}, "sites": [["K", "2a", 0, 0, 0], ["Li", "2b", 0, 0, 0.5], ["Fe", "2c", 0, 0.5, 0.25], ["Br", "8g", 0.1721, 0.2448, 0.3592]]}}, "notes_on_the_results": {"notes": ["The lowest orders that were compared lie within 1 meV per magnetic atom of each other, so in this method the crystal would order only below about 10 K, if at all, unless other pairs of spins couple more strongly.", "Through its 4 Br, Li shares corners with 4 Fe. Through its 4 Br, Fe shares corners with 4 Li. That count leaves out K.", "The magnetic order is undecided, since the lowest states are too close to rank with confidence.", "The gap depends on the order: in r²SCAN+U+rVV10 and on the same k-points, another state, with a net moment of 4.0 μB per formula unit, has a gap that is 0.09 eV narrower.", "Occupations of the d shells' natural orbitals, out of 1 for each spin, with U = 2.5 eV on Fe: Fe, majority 1.00 × 5 and minority 0.99, 0.11, 0.07 × 2, 0.04.", "The electrons with a U may settle in several states, and this is the lowest that a search found in this cell."]}, "run_times": {"relaxation_and_ground_state": ["The learned potential PET-OMat, first guess at the structure, which DFT may not use (7 atoms): 10 s on 4 vCPUs (AMD EPYC).", "r²SCAN+U+rVV10 single point, 12 runs (spin-polarised): from 8 s (7 atoms, 3×3×3 k-mesh, light settings) to 21 s (14 atoms, 32 k-points, light settings) on 4 vCPUs (Intel Xeon), summing to 3.1 min.", "r²SCAN+U+rVV10 single point, 3 runs (14 atoms, spin-polarised): from 10 s (16 k-points, light settings) to 27 s (96 k-points) on 16 vCPUs (Intel Xeon), summing to 47 s.", "r²SCAN+U+rVV10 search for the lowest filling of the orbitals, 2 runs (spin-polarised, light settings): 27 s (14 atoms, 9 k-points) and 35 s (7 atoms, 16 k-points) on 4 vCPUs (Intel Xeon).", "r²SCAN+U+rVV10 relaxation, 4 runs (spin-polarised): from 12 s (14 atoms, 24 k-points, 2 steps) to 43 s (14 atoms, 24 k-points, 10 steps) on 16 vCPUs (Intel Xeon), summing to 88 s.", "r²SCAN+U+rVV10 single point (7 atoms, 3×3×3 k-mesh, light settings): 10 s on 4 vCPUs (Intel Xeon).", "r²SCAN+U+rVV10 single point with band energies, 2 runs (14 atoms, 96 k-points, spin-polarised): 26 s (bands at 42 k-points) and 34 s (bands at 25 k-points) on 16 vCPUs (Intel Xeon).", "Together these used 70 vCPU-minutes."]}}